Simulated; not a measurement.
{"formula": "InTaO4", "space_group": "Cmmm", "property": "Seebeck coefficient against doping and temperature", "of": {"carriers": "holes"}, "method": {"name": "Boltzmann equation at a constant relaxation time, on HSE06's bands with spin–orbit coupling, as our own script fitted them to its levels and r²SCAN's", "program": "The DFT code and BoltzTraP2 26.3.1", "known_error": "In our only tests with gaps over 1 eV in r²SCAN, on three oxides and TiCoSb, whose gaps reach 2.2 eV, it fell short of all 14 measured coefficients, typically by a third."}, "notes": ["BoltzTraP2 interpolated the bands from 236 k-points that symmetry leaves distinct, and misses further points near the edges by about 1 meV.", "Each mass is that of one parabolic band with as many holes and the same conductivity or Seebeck coefficient.", "The values without an axis are for grains of all orientations side by side.", "While one sign of carrier conducts, the coefficient depends on how the relaxation time changes with energy, and not on its length. The second set of values has scattering in proportion to the density of states, which in doped crystals missed measurements by more, nearly always falling short, and sometimes had the wrong sign.", "Doping only moves the Fermi level in the static crystal's bands, which is crude at 10²¹ per cm³. Phonon drag and polarons are left out, and whether the crystal can be so doped or so heated isn't calculated.", "The remaining notes are on the crystal's structure and ground state.", "In a wide-gap oxide of Ti, V, Nb, Ta, Mo or W, the gap in r²SCAN is typically 0 to 15% below the measured edge of absorption, by our tests."], "caution": "The crystal's structure or ground state is in some doubt; see the notes after the results.", "values": {"net_doping_per_cm3": [1e+18, 1e+19, 1e+20, 1e+21], "seebeck_coefficient_microvolt_per_K": {"300 K": [577, 380, 192, 70], "600 K": [694, 496, 304, 162], "900 K": [788, 590, 395, 227]}, "seebeck_coefficient_with_scattering_by_density_of_states_microvolt_per_K": {"300 K": [523, 326, 144, 15], "600 K": [612, 414, 221, 60], "900 K": [674, 476, 281, 109]}, "seebeck_coefficient_by_axis_microvolt_per_K": {"a": {"300 K": [580, 382, 195, 81], "600 K": [710, 512, 321, 184], "900 K": [810, 612, 418, 245]}, "b": {"300 K": [574, 377, 189, 59], "600 K": [672, 474, 280, 118], "900 K": [736, 538, 342, 165]}, "c": {"300 K": [577, 380, 192, 67], "600 K": [694, 496, 304, 166], "900 K": [796, 598, 404, 238]}}, "conductivity_over_relaxation_time_1e18_per_ohm_m_s": {"300 K": [0.014, 0.14, 1.4, 12], "600 K": [0.013, 0.13, 1.3, 12], "900 K": [0.012, 0.12, 1.2, 12]}, "conductivity_over_relaxation_time_by_axis_1e18_per_ohm_m_s": {"a": {"300 K": [0.015, 0.15, 1.5, 13], "600 K": [0.014, 0.14, 1.4, 14], "900 K": [0.015, 0.15, 1.5, 15]}, "b": {"300 K": [0.013, 0.13, 1.2, 9.9], "600 K": [0.011, 0.11, 1.1, 8.6], "900 K": [0.0085, 0.085, 0.83, 7.0]}, "c": {"300 K": [0.015, 0.15, 1.4, 12], "600 K": [0.013, 0.13, 1.3, 12], "900 K": [0.013, 0.13, 1.3, 12]}}, "fermi_level_below_the_valence_band_top_eV": {"300 K": [-0.11, -0.05, 0.02, 0.17], "600 K": [-0.28, -0.16, -0.03, 0.14], "900 K": [-0.48, -0.3, -0.12, 0.09]}, "conductivity_mass_in_electron_masses": {"300 K": [2.0, 2.0, 2.0, 2.4], "600 K": [2.2, 2.2, 2.2, 2.4], "900 K": [2.3, 2.3, 2.4, 2.4]}, "seebeck_mass_in_electron_masses": {"300 K": [1.9, 1.9, 1.9, 2.4], "600 K": [2.4, 2.4, 2.4, 3.4], "900 K": [3.3, 3.3, 3.3, 4.0]}, "highest_power_factor_over_relaxation_time_1e10_W_per_m_K2_s": {"300 K": 5.7, "600 K": 31, "900 K": 59}, "doping_at_that_power_factor_per_cm3": {"300 K": 1e+21, "600 K": 1e+21, "900 K": 1e+21}, "seebeck_coefficient_at_that_power_factor_microvolt_per_K": {"300 K": 70, "600 K": 162, "900 K": 227}, "with_a_coefficient_of_at_least_100_microvolt_per_K": {"highest_power_factor_over_relaxation_time_1e10_W_per_m_K2_s": {"300 K": 5.6}, "doping_at_that_power_factor_per_cm3": {"300 K": 3e+20}, "seebeck_coefficient_at_that_power_factor_microvolt_per_K": {"300 K": 129}}, "gap_of_these_bands_eV": 4.15}, "structure": {"cell": {"a": 6.754, "b": 6.981, "c": 3.144}, "sites": [["In", "2a", 0, 0, 0], ["Ta", "2c", 0.5, 0, 0.5], ["O", "4h", 0.2104, 0, 0.5], ["O", "4i", 0, 0.3185, 0]], "relaxed_in": "r²SCAN", "starting_structure": "a calculated one from the Alexandria database"}, "ground_state": {"method": "r²SCAN", "program": "dft", "energy_above_hull_meV_per_atom": 52, "magnetic_order": "none"}, "notes_on_the_results": {"notes": ["The bands are r²SCAN's, corrected by a fit to HSE06's own levels at 67 k-points. Near the edges the fit misses a point that is left out of it by about 5 meV, on average.", "The bands have a gap of 4.15 eV, against a gap of 3.05 eV in r²SCAN with spin–orbit coupling.", "Within 0.3 eV of their top, the valence bands have maxima at Γ (one valley), at a point near k = (0, 0, 0.18) (2 valleys, 0.30 eV lower) and at a point near k = (0.44, 0.06, 0) (2 valleys, 0.30 eV lower). Here k is in the reciprocal axes of the conventional cell. Valleys with a barrier of under 15 meV between them count as one.", "The highest power factor is sought among the dopings of 10¹⁷ to 10²¹ per cm³ that give the coefficient the carriers' own sign, and leave the Fermi level within 0.5 eV of the gap. At 300, 600 and 900 K it is still rising at one of those limits. At 300 K its coefficient is under 100 μV/K in size, so the carriers' own conduction of heat would leave a poor thermoelectric.", "The remaining notes are on the crystal's structure and ground state.", "The crystal lies 52 meV per atom above another structure of this formula, a measured one (COD 4329321) in space group P2/c."]}, "run_times": {"this_property": ["r²SCAN+SOC single point with band energies, 2 runs (6 atoms, 128 k-points): 5 s (bands at 97 k-points) and 5 s (bands at 113 k-points) on 16 vCPUs (AMD EPYC).", "r²SCAN+SOC single point with band energies, 3 runs (6 atoms, 128 k-points): from 9 s (bands at 31 k-points) to 14 s (bands at 19 k-points) on 4 vCPUs, summing to 32 s.", "Gaussian-process model of a hybrid's correction to the bands, 3 runs: 1 to 2 s each on 4 vCPUs, summing to 4 s.", "HSE06+SOC single point with band energies, 2 runs (6 atoms, 64 k-points, light settings): 13 s (bands at 20 k-points) and 15 s (bands at 28 k-points) on 16 vCPUs (AMD EPYC).", "BoltzTraP2, band interpolation and Boltzmann transport (6 atoms, 6 bands, 236 irreducible k-points): 6 s on 4 vCPUs (Intel Xeon).", "BoltzTraP2, band interpolation and search for valleys (6 atoms, 6 bands, 236 irreducible k-points): 3 s on 4 vCPUs (Intel Xeon).", "Together these used 13 vCPU-minutes."]}}